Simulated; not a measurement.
{"material": "amorphous As₄₉Te₄₀Se₁₁", "nominal_atomic_percent": {"As": 49.0, "Se": 11.0, "Te": 40.0}, "how_its_cells_were_made": "A learned potential (a NEP) cooled 6 melts of about 100 atoms (starting temperature 1200 K) at 0.7 K/ps, under 0.3 GPa, and another, PET-MAD, annealed them. VASP, in r²SCAN+rVV10 without spin, then relaxed each glass's atoms and volume at 0 K. The melts were cooled under a load, which was chosen to bring six trial glasses near their measured densities. So fast a quench leaves more disorder than a real glass has, and the composition may really crystallise or unmix.", "cell": "Number 3 of 6. One cell's values scatter about the glass's.", "atoms_in_the_cell": {"As": 48, "Se": 11, "Te": 39}, "structure": {"method": "A learned potential's quench, last relaxed in r²SCAN+rVV10 by our DFT code.", "cubic_cell_side_angstrom": 14.492, "positions_angstrom": {"As": [[8.56, 11.26, 1.72], [5.04, 14.44, 0.0], [10.29, 9.35, 10.88], [5.35, 1.66, 12.73], [7.06, 3.89, 7.61], [8.25, 5.75, 6.47], [3.39, 8.49, 3.78], [6.04, 11.52, 1.95], [6.72, 12.85, 13.52], [0.94, 2.94, 4.99], [3.33, 5.99, 4.07], [9.42, 6.27, 12.17], [2.4, 7.6, 9.23], [11.91, 13.62, 2.62], [11.43, 10.16, 14.37], [13.05, 3.94, 11.6], [14.2, 4.96, 5.69], [13.0, 1.57, 10.81], [13.32, 6.15, 3.65], [5.87, 9.24, 1.05], [6.81, 4.2, 13.99], [0.89, 13.77, 5.93], [6.48, 13.17, 11.06], [11.28, 3.36, 0.32], [1.42, 5.75, 12.84], [12.25, 10.37, 12.0], [13.73, 1.15, 5.32], [6.78, 4.41, 11.47], [0.35, 7.92, 12.26], [6.29, 3.27, 5.32], [3.53, 0.7, 3.97], [4.61, 5.16, 14.44], [8.38, 4.3, 4.42], [11.27, 9.38, 3.37], [1.55, 3.15, 2.54], [0.82, 4.55, 10.76], [1.87, 6.15, 6.11], [7.46, 11.22, 9.0], [2.06, 9.37, 7.48], [1.81, 2.06, 8.97], [11.31, 13.19, 13.98], [0.14, 12.82, 12.3], [13.44, 1.09, 2.82], [5.83, 14.28, 3.68], [1.55, 11.15, 9.15], [9.5, 12.37, 5.68], [2.53, 8.82, 11.48], [11.48, 10.87, 5.39]], "Se": [[13.71, 13.39, 14.41], [3.92, 2.77, 2.87], [11.3, 12.59, 11.64], [6.84, 0.93, 5.53], [7.29, 6.74, 11.03], [11.09, 7.09, 10.7], [6.79, 13.0, 7.69], [2.62, 0.47, 7.34], [5.6, 8.66, 4.69], [1.71, 5.54, 2.34], [3.58, 8.49, 1.28]], "Te": [[13.76, 2.34, 8.37], [10.39, 1.22, 13.54], [5.55, 10.4, 13.18], [8.88, 10.08, 13.81], [8.68, 9.39, 7.4], [0.16, 8.4, 3.98], [10.6, 5.11, 7.51], [14.22, 12.72, 8.09], [6.66, 5.68, 2.91], [9.33, 3.78, 11.3], [9.37, 1.23, 8.25], [5.0, 5.38, 8.34], [8.72, 9.11, 3.16], [14.1, 8.93, 6.67], [2.59, 12.15, 13.18], [3.89, 6.42, 12.05], [14.49, 6.52, 9.19], [5.68, 11.23, 4.53], [5.11, 9.94, 9.3], [11.57, 2.99, 2.88], [13.4, 12.17, 4.19], [3.04, 3.89, 6.96], [13.77, 3.69, 14.1], [0.93, 0.8, 11.52], [3.88, 12.34, 8.39], [10.74, 13.4, 7.82], [4.3, 0.15, 10.81], [3.25, 3.09, 13.51], [11.19, 7.18, 4.89], [1.81, 14.11, 2.23], [10.73, 2.73, 6.12], [6.89, 0.96, 1.58], [12.09, 7.63, 0.25], [8.37, 0.44, 11.01], [11.17, 9.87, 8.47], [0.16, 8.66, 0.31], [9.89, 14.44, 4.06], [8.09, 6.25, 0.61], [2.45, 11.54, 1.38]]}}, "density": {"method": "The volume that VASP's r²SCAN+rVV10 gave after the learned potential's quench.", "known_error": "It was about 4% under the measured density in 32 chalcogenide glasses and films.", "g_per_cm3": 5.15}, "thermal_conductivity": {"method": "Calculated by the harmonic theory of Allen and Feldman, in r²SCAN+rVV10 without spin, by our plane-wave PAW DFT code. That relaxed the cell's atoms again at its volume, to 0.003 eV/Å, and found its force constants by perturbation theory, at 300 eV and Γ. They were interpolated to 4×4×4 wavevectors. The long-ranged forces of the Born charges are left out in this cell, and the levels there are smeared by 0.05 eV. A mode's diffusivity sums its couplings to the others by the heat flux, and we gave that sum's delta function a Gaussian's standard deviation of 0.34 meV, which is four spacings of the lower half of the modes. The modes have Bose–Einstein statistics, and the structure is frozen at every temperature. Anharmonicity, the long free paths of sound waves, any electrons' heat and a film's interfaces are left out.", "known_error": "It usually reads low, and it failed its check on changes. For about 35 chalcogenide glasses and films at room temperature, it gave a median of about 0.75 of the measured value, and 0.6 to 1.15 for eight in ten. Most bulk selenides read about 0.7, as did Ge₂Sb₂Te₅, the best-measured film, while one laboratory's films and two Te-rich glasses mostly read high. It followed the changes among bulk Ge–Ga–Se glasses, but among like tellurides it did worse than assuming none. Other temperatures are unchecked, and many such glasses soften or crystallise below 600 K.", "at_300_k_w_per_m_k": 0.143, "along_x_y_and_z_at_300_k_w_per_m_k": [0.148, 0.146, 0.136], "by_temperature_w_per_m_k": {"100 K": 0.134, "150 K": 0.139, "200 K": 0.142, "250 K": 0.143, "300 K": 0.143, "400 K": 0.144, "500 K": 0.144, "600 K": 0.144}, "notes_on_the_results": {"cautions": ["Its response to a field was very uneven, or off by over 10% by the program's estimate, so it was run again without the field."]}}, "run_times": ["r²SCAN+rVV10 relaxation, perturbation theory with a field and Allen–Feldman sums in our DFT code (98 atoms): 1,121 s on 16 vCPUs (AMD EPYC).", "r²SCAN+rVV10 relaxation, perturbation theory and Allen–Feldman sums in our DFT code (98 atoms): 872 s on 16 vCPUs (AMD EPYC)."]}